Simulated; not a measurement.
{"guest": "Ir", "face": "Al₃Sc(111)", "about": "Ir in place of Al, from the face inwards. That bears on whether it gathers at the face of a growing film of Al3Sc, or is buried in it. The face was cut from the crystal with a = 4.09 Å, with Al and Sc outermost.", "method": "Plane-wave PAW DFT in VASP 6.6.1, with its usual datasets at 450 eV. rev-vdW-DF2 made the structures, from the proposals of the learned potential PET-MAD. RPBE, BEEF-vdW and r²SCAN+rVV10 are single points on those, with all lengths scaled to each one's own lattice. The face is an ideal one, in a small cell with no other defect, and energies are electronic unless they say otherwise. The slab is Al54Sc18, 12.0 Å thick with its lowest 24 atoms held, in a cell of 0.87 nm² by 25.3 Å. Its k-mesh is 2×2 shifted for structures and 4×4 shifted for energies, which are extrapolated from a Gaussian smearing of 0.2 eV, and have a dipole correction. The slab's runs have no spin, and each state was tested for a magnet from one start in rev-vdW-DF2. Against rev-vdW-DF2's, lengths are +1.1% in RPBE, +0.1% in BEEF-vdW, -0.3% in r²SCAN+rVV10. The guest is counted from solid Ir, and the atom that it replaces from solid Al, which needn't be in equilibrium with this compound.", "search": "One Al atom was replaced in each of 3 of its planes. At each site, PET-MAD relaxed 32 starts up to 1.5 Å off the site, and DFT the lowest one or two that stayed within 2.4 Å of it and left the other atoms on theirs. Any structure in which whole planes of the film had slid was set aside, even if lower, since these values are for the unfaulted film. The guest may be lower between the atoms, on top of the face, or where a neighbour has filled the site, none of which is sought here, and nor is any barrier.", "known_errors": ["Our check against measurements, mostly quoted ones, had only lone atoms in pure metals, with no halogen and only two on a lattice site. It added the interstitials' zero-point energies. For the deepest H's energy against the enthalpy of solution in the bulk, in 14 cases (H), rev-vdW-DF2 was off by a mean 0.11 eV (24% of their mean size), and by 21% in the changes between them, which met our mark. The first figure is 42% in RPBE, 52% in BEEF-vdW and 23% in r²SCAN+rVV10. For the face's state against the deepest, beside the enthalpy of segregation, in 15 cases (C, S, Si and H), rev-vdW-DF2 was off by a mean 0.29 eV (23% of their mean size), and by 56% in the changes between them, which missed our mark. The first figure is 25% in RPBE, 25% in BEEF-vdW and 30% in r²SCAN+rVV10. Those on a lattice site were off by 0.70 eV (50%) and 0.75 eV (79%), against measurements that we had marked beforehand as weak.", "In random samples, the differences between a case's states and tops moved by a mean 0.01 eV (1% of their mean size) and at most 0.10 eV, in 174 cases, with two more k-points each way in rev-vdW-DF2. Lone atoms' formation energies then moved by a mean 0.01 eV (1% of their mean size) and at most 0.14 eV, in 171 cases. The Bader charges' grid wasn't tested.", "Our DFT code, a second code with its own datasets, differed on the energies between states and tops by a mean 0.02 eV (1% of their mean size) and at most 0.14 eV, in 122 cases, and in r²SCAN+rVV10 by a mean 0.02 eV (1% of their mean size) and at most 0.15 eV, in 122 cases. It didn't repeat the formation energies.", "On lattice sites, a larger slab moved those differences in rev-vdW-DF2 by a mean 0.11 eV (13% of their mean size) and at most 0.53 eV, in 18 cases, and the formation energies by a mean 0.09 eV (5% of their mean size) and at most 0.59 eV, in 20 cases.", "Between the atoms, a larger slab moved those differences in rev-vdW-DF2 by a mean 0.08 eV (4% of their mean size) and at most 0.37 eV, in 9 cases, and the formation energies by a mean 0.05 eV (4% of their mean size) and at most 0.20 eV, in 9 cases.", "With three times the starts, on the same potential, 1 of 119 states and 1 of 15 tops were new or over 0.05 eV lower."], "sites": [{"site_under_the_outermost_atoms_Å": 0.0, "the_guest_lies": "in the site", "formation_energy_eV": {"rev-vdW-DF2": -0.41, "RPBE": -0.55, "BEEF-vdW": -0.55, "r²SCAN+rVV10": -0.55, "range": "0.14 eV, 27% of their mean size", "signs": "agree"}, "energy_over_that_at_4.9_Å_eV": {"rev-vdW-DF2": 0.5, "RPBE": 0.42, "BEEF-vdW": 0.39, "r²SCAN+rVV10": 0.5, "range": "0.11 eV, 24% of their mean size", "signs": "agree"}, "in_rev-vdW-DF2": {"move_off_the_site_Å": 0.49, "height_over_the_clean_face's_outermost_atoms_Å": -0.48, "nearest_neighbours_Å": {"Al": [2.64, 2.65, 2.78, 2.78, 2.83, 2.84], "Sc": [2.66, 2.87, 2.87]}, "bader_charge_e": -2.63, "largest_move_of_a_film_atom_Å": 0.17, "it_and_its_neighbours_Å": "Ir 0.00 0.00 -0.48; Al 1.68 0.10 -2.52; Al -0.76 1.50 -2.52; Sc -0.80 -1.38 -2.61; Al 0.02 -2.75 -0.08; Al -2.40 -1.36 -0.09; Al 0.08 2.81 -0.12; Al 2.40 1.47 -0.12; Sc 2.52 -1.35 -0.19; Sc -2.43 1.50 -0.20"}}, {"site_under_the_outermost_atoms_Å": 2.5, "the_guest_lies": "in the site", "formation_energy_eV": {"rev-vdW-DF2": -0.8, "RPBE": -0.86, "BEEF-vdW": -0.84, "r²SCAN+rVV10": -0.94, "range": "0.14 eV, 16% of their mean size", "signs": "agree"}, "energy_over_that_at_4.9_Å_eV": {"rev-vdW-DF2": 0.11, "RPBE": 0.11, "BEEF-vdW": 0.1, "r²SCAN+rVV10": 0.11, "range": "0.01 eV, 9% of their mean size", "signs": "agree"}, "in_rev-vdW-DF2": {"move_off_the_site_Å": 0.08, "height_over_the_clean_face's_outermost_atoms_Å": -2.54, "nearest_neighbours_Å": {"Al": [2.78, 2.78, 2.78, 2.78, 2.8, 2.8, 2.86, 2.86], "Sc": [2.83, 2.93, 2.93, 2.99]}, "bader_charge_e": -2.9, "largest_move_of_a_film_atom_Å": 0.16, "it_and_its_neighbours_Å": "Ir 0.00 0.00 -2.54; Al -0.82 1.35 -4.82; Al 1.58 -0.03 -4.82; Al -0.03 2.78 -2.54; Al 2.42 1.37 -2.54; Al -0.04 -2.80 -2.54; Al -2.40 -1.43 -2.54; Sc 0.81 1.40 -0.21; Al -1.62 -0.05 -0.18; Al 0.77 -1.43 -0.18; Sc -2.56 1.41 -2.57; Sc 2.51 -1.52 -2.57; Sc -0.87 -1.51 -4.97"}}, {"site_under_the_outermost_atoms_Å": 4.9, "the_guest_lies": "in the site", "formation_energy_eV": {"rev-vdW-DF2": -0.91, "RPBE": -0.97, "BEEF-vdW": -0.94, "r²SCAN+rVV10": -1.05, "range": "0.14 eV, 14% of their mean size", "signs": "agree"}, "in_rev-vdW-DF2": {"move_off_the_site_Å": 0.04, "height_over_the_clean_face's_outermost_atoms_Å": -4.93, "nearest_neighbours_Å": {"Al": [2.76, 2.76, 2.78, 2.78, 2.78, 2.78, 2.78, 2.79], "Sc": [2.92, 2.95, 2.95, 2.97]}, "bader_charge_e": -3.02, "largest_move_of_a_film_atom_Å": 0.17, "it_and_its_neighbours_Å": "Ir 0.00 0.00 -4.93; Al 2.39 1.37 -4.94; Al -0.01 2.76 -4.94; Al -0.01 -2.78 -4.95; Al -2.40 -1.39 -4.95; Al 1.59 -0.02 -7.21; Al -0.81 1.37 -7.21; Al 0.81 -1.40 -2.67; Al -1.62 0.01 -2.67; Sc 0.84 1.45 -2.54; Sc 2.55 -1.49 -4.93; Sc -2.56 1.46 -4.93; Sc -0.86 -1.49 -7.35"}}], "run_times": ["rev-vdW-DF2 single points on a crystal at several volumes in VASP, 3 runs (1 to 4 atoms): 359 to 396 s each on 16 vCPUs (AMD EPYC).", "RPBE single points on a crystal at several volumes in VASP, 3 runs (1 to 4 atoms): 19 to 35 s each on 16 vCPUs (AMD EPYC).", "BEEF-vdW single points on a crystal at several volumes in VASP, 3 runs (1 to 4 atoms): 226 to 408 s each on 16 vCPUs (AMD EPYC, Intel Xeon).", "r²SCAN+rVV10 single points on a crystal at several volumes in VASP, 3 runs (1 to 4 atoms): 80 to 170 s each on 16 vCPUs (AMD EPYC).", "a search with the learned potential PET-MAD, 4 runs (72 atoms): 47 to 88 s each on 16 vCPUs (AMD EPYC, Intel Xeon).", "rev-vdW-DF2 relaxation of a slab in VASP, with the learned potential PET-MAD choosing the steps, 5 runs (72 atoms): 345 to 501 s each on 16 vCPUs (AMD EPYC, Intel Xeon).", "rev-vdW-DF2 single point on a slab in VASP, with Bader's charges by critic2, 4 runs (72 atoms): 468 to 701 s each on 16 vCPUs (AMD EPYC, Intel Xeon).", "RPBE, BEEF-vdW and r²SCAN+rVV10 single points on a slab in VASP, 4 runs (72 atoms): 2,288 to 3,511 s each on 16 vCPUs (AMD EPYC, Intel Xeon).", "rev-vdW-DF2 test for spin in VASP, 4 runs (72 atoms): 769 to 1,159 s each on 16 vCPUs (AMD EPYC, Intel Xeon)."]}